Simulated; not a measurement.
{"film": "amorphous In–Ga–Zn oxide (In:Ga:Zn = 3:2:1)", "defect": "an oxygen vacancy", "method": "Plane-wave PAW DFT in VASP 6.6.1, with the potentials In_d, Ga_d_GW, Zn, O and H, at 450 eV, in a periodic amorphous cell of about 72 metal atoms, made self-consistent at the one k-point (¼, ¼, ¼). Each run begins with a rough one in PBEsol, which in a charged cell gives a BRMIX warning, as it starts from neutral atoms. Every run is a single point at a structure that r²SCAN relaxed in our DFT code, in a cell that a learned potential had quenched. A defect's structure is a minimum from a search about one site. It needn't be the lowest there, nor its charge the stable one. The cell has one defect for about 100 O, and a uniform background cancels any charge. Its O are matched to the perfect film's by the least movement, which also names any vacant site, and a distance from the defect is from the nearest of that site and its H. The O K edge is the absorption of X-rays by one O's 1s electron, in the dipole approximation, as the mean of three polarisations. The cell is made self-consistent, without spin, with a whole 1s electron or half of one taken from that O and from the cell, in the meta-GGA r²SCAN or LAK. With that density held, the empty levels are found at four special k-points. A line's energy is its level, plus the cost in total energy of the whole hole in the same functional, plus one constant for each method, which puts crystalline ZnO's highest peak at 537.6 eV, the median of seven published spectra, which span 1.1 eV. Lines are Gaussians, 1 eV wide at half height, and there are no vibrations or excitations of a second electron. Everything is for 528 to 548 eV. The edge is where the cross-section first reaches 0.25 Mb, the mean energy is weighted by it, and a peak is a maximum that stands out by 3% of the highest. An initial-state shift is the depth of r²SCAN's 1s level with no hole, less the mean in the perfect cell. For that, the levels of the half of the atoms that lie furthest from the defect are aligned with the perfect cell's. The O is the hydroxyl's, or at a vacancy the one within 4 Å whose level the vacancy changes most, up or down. It's compared with the O at the same site of the perfect film. A film's spectrum would be the mean over all its O. The initial-state shifts aren't corrected for the charged defect's periodic images or background. In, Ga and Zn count as bonded to O within 2.65, 2.35 and 2.5 Å, and to H within 2.45, 2.2 and 2.25, and H to O within 1.3.", "film's_making": "The film is modelled by 8 cubic, periodic and stoichiometric cells of 174 atoms, with no surface and no hydrogen of their own. A learned potential cooled each from a melt, at 10 K/ps from 1,900 to 700 K, at no pressure. r²SCAN relaxed the cells to zero pressure, though a cube keeps a shear stress of about 1 GPa, and aged them: it put a vacancy (neutral, and +2) or a proton at each O, or a hydride beside each metal atom, relaxed, undid that and relaxed again, and kept any form that was over 0.04 eV lower with no O–O or metal–metal bond. A wider search can still find lower ones. A sputtered or ALD film isn't made so, and its structure may differ.", "known_errors": "At three sites in r²SCAN with a whole hole, a 3×3×3 mesh in place of the four k-points changed the cross-section by 1% on average, and moved the edge and peaks by at most 0.1 eV, though a faint peak can come or go. No larger cell was tried, and no second code has repeated a spectrum.", "lab_check": "Six measured peaks of crystalline β-Ga₂O₃, In₂O₃ and Mg(OH)₂ were compared with our nearest ones. On the scale that we had fixed beforehand, from the highest peaks of ZnO and MgO, r²SCAN's with a whole hole were 1.0 eV off on average, or 30% of the peaks' spacing, which misses our bar of 15%. That matched different peaks of MgO, so after seeing the spectra we set the scale here on ZnO alone. On it the miss is 0.5 eV (15%) with a whole hole in either functional, which is no fresh test. Half a hole does as well on the oxides, but gives no separate first peak in the hydroxide. The heights weren't checked, and we found no measured spectrum of a film like these or of a defect.", "series": "O K edges: oxygen vacancies in amorphous In–Ga–Zn oxide (In:Ga:Zn = 3:2:1)", "cell": {"name": "cell 3, site 141, from a later search", "atoms_with_no_defect": "In36 Ga24 Zn12 O102", "side_Å": 12.99, "film's_density_g/cm³": 6.15}, "charge": "+2", "metals_about_the_vacant_site_in_the_perfect_film": "In4", "atoms_within_4_Å_of_the_defect_or_described_below,_by_their_numbers_in_this_cell,_xyz_in_Å": "the vacant site: 0.00 0.00 0.00; In 33: 0.56 -2.07 -1.00; O 95: 2.15 -1.08 -0.15; In 23: -1.24 0.56 -2.01; O 159: 0.78 -0.09 -2.41; In 2: 2.46 0.91 0.36; In 6: -2.07 0.57 1.58; O 88: -2.61 0.58 -0.48; O 165: 1.34 2.29 -0.77; O 77: -1.42 -1.70 -1.74; O 90: -0.99 2.37 1.42; O 156: -0.30 -2.81 0.80; O 79: 1.58 1.41 2.17; O 119: -0.88 -0.19 3.07; Ga 56: 0.29 3.24 0.38; In 32: -0.10 -2.14 2.81; O 93: 1.86 -1.32 2.86; O 131: -0.66 2.44 -2.65; In 16: 1.35 1.99 -2.96", "about_this_form": ["The film doesn't go back once this defect is undone, so its changes include a lasting rearrangement."], "O": "atom 95", "is": "the most changed O within 4 Å", "neighbours_(and_how_many_O_each_metal_has)": "In at 2.06 Å (5 O), In at 2.07 Å (5 O), In at 2.08 Å (6 O)", "from_the_defect_Å": 2.41, "in_the_perfect_film": "In at 2.10 Å (6 O), Ga at 2.13 Å (5 O), In at 2.17 Å (6 O), In at 2.18 Å (5 O)", "moved_from_there_Å": 0.48, "initial-state_shift_in_r²SCAN_eV": -0.13, "of_which_the_change_from_the_perfect_film_eV": -0.24, "absorption_in_the_perfect_film": {"cross-section_in_Mb_at_every_0.5_eV_from_528_eV": {"r²SCAN, whole hole": "0.00 0.00 0.00 0.00 0.00 0.01 0.05 0.15 0.33 0.61 0.95 1.15 0.98 0.68 0.53 0.50 0.54 0.61 0.65 0.76 0.88 0.93 0.86 0.78 0.79 0.80 0.66 0.51 0.43 0.37 0.31 0.24 0.21 0.19 0.20 0.21 0.23 0.26 0.27 0.29 0.31", "r²SCAN, half a hole": "0.00 0.00 0.00 0.00 0.01 0.04 0.11 0.21 0.37 0.60 0.93 1.20 1.06 0.74 0.59 0.59 0.62 0.63 0.70 0.84 0.95 1.00 1.02 1.05 1.12 1.08 0.88 0.71 0.60 0.49 0.36 0.29 0.25 0.24 0.25 0.27 0.28 0.29 0.30 0.33 0.36", "LAK, whole hole": "0.00 0.00 0.00 0.00 0.00 0.02 0.06 0.16 0.34 0.61 0.92 1.10 0.93 0.66 0.53 0.50 0.54 0.60 0.65 0.76 0.85 0.86 0.79 0.74 0.75 0.76 0.64 0.50 0.41 0.36 0.31 0.24 0.21 0.19 0.20 0.21 0.24 0.26 0.27 0.29 0.31"}, "peaks_in_eV_(and_Mb)": {"r²SCAN, whole hole": "533.5 (1.15), 538.4 (0.93), 540.3 (0.81)", "r²SCAN, half a hole": "533.6 (1.21), 540.1 (1.13)", "LAK, whole hole": "533.5 (1.10), 538.3 (0.86), 540.3 (0.77)"}, "edge_eV": {"r²SCAN, whole hole": 531.81, "r²SCAN, half a hole": 531.64, "LAK, whole hole": 531.77}, "mean_energy_eV": {"r²SCAN, whole hole": 538.2, "r²SCAN, half a hole": 538.42, "LAK, whole hole": 538.2}}, "absorption_with_the_defect": {"cross-section_in_Mb_at_every_0.5_eV_from_528_eV": {"r²SCAN, whole hole": "0.00 0.00 0.00 0.00 0.01 0.04 0.11 0.25 0.45 0.67 0.92 1.03 0.83 0.58 0.50 0.54 0.66 0.76 0.78 0.80 0.79 0.82 0.77 0.66 0.56 0.47 0.41 0.36 0.31 0.30 0.33 0.35 0.32 0.28 0.26 0.26 0.27 0.27 0.29 0.32 0.33", "r²SCAN, half a hole": "0.00 0.00 0.00 0.01 0.03 0.08 0.18 0.29 0.42 0.62 0.92 1.08 0.87 0.63 0.57 0.64 0.79 0.88 0.90 0.88 0.90 1.02 1.03 0.91 0.73 0.61 0.54 0.46 0.42 0.42 0.43 0.40 0.35 0.31 0.31 0.31 0.30 0.30 0.33 0.34 0.36", "LAK, whole hole": "0.00 0.00 0.00 0.00 0.01 0.05 0.13 0.28 0.46 0.65 0.89 0.99 0.80 0.58 0.52 0.55 0.64 0.74 0.75 0.76 0.74 0.78 0.74 0.63 0.54 0.46 0.40 0.36 0.31 0.30 0.32 0.34 0.31 0.27 0.26 0.26 0.26 0.27 0.29 0.32 0.33"}, "peaks_in_eV_(and_Mb)": {"r²SCAN, whole hole": "533.4 (1.04), 538.6 (0.82), 543.4 (0.35)", "r²SCAN, half a hole": "533.4 (1.08), 537.0 (0.90), 538.8 (1.05)", "LAK, whole hole": "533.4 (1.00), 538.6 (0.79), 543.4 (0.34)"}, "edge_eV": {"r²SCAN, whole hole": 531.49, "r²SCAN, half a hole": 531.33, "LAK, whole hole": 531.42}, "mean_energy_eV": {"r²SCAN, whole hole": 538.14, "r²SCAN, half a hole": 538.31, "LAK, whole hole": 538.1}}, "change_from_the_perfect_film_eV": {"edge": {"r²SCAN, whole hole": -0.31, "r²SCAN, half a hole": -0.31, "LAK, whole hole": -0.35}, "mean energy": {"r²SCAN, whole hole": -0.06, "r²SCAN, half a hole": -0.12, "LAK, whole hole": -0.09}}, "run_times": ["r²SCAN ground state, with core levels and field gradients, in VASP, 2 runs (173 to 174 atoms): 742 to 928 s each on 16 vCPUs (AMD EPYC).", "r²SCAN single point with a core hole, and its absorption at that density, in VASP, 2 runs (173 to 174 atoms): 2,157 to 2,413 s each on 16 vCPUs (AMD EPYC, Intel Xeon).", "r²SCAN single point with half a core hole, and its absorption at that density, in VASP, 2 runs (173 to 174 atoms): 1,522 to 1,864 s each on 16 vCPUs (AMD EPYC).", "LAK single point with a core hole, and its absorption at that density, in VASP, 2 runs (173 to 174 atoms): 2,256 to 2,760 s each on 16 vCPUs (AMD EPYC, Intel Xeon).", "LAK ground state, with core levels and field gradients, in VASP, 2 runs (173 to 174 atoms): 694 to 927 s each on 16 vCPUs (AMD EPYC, Intel Xeon)."]}